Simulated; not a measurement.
{"formula": "Be4B", "space_group": "P4/nmm", "property": "the elastic constants, and the bulk, shear and Young's moduli", "method": {"name": "small strains, starting from the crystal as relaxed in RPBE", "program": "our DFT code", "run_in": "RPBE", "as_run": ["Our DFT code strained the relaxed crystal, in RPBE."], "in_general": "The cell is strained slightly along each independent direction, its atoms are relaxed, and the elastic constants are read from the stresses, in the ground state's own method and magnetic order. The moduli are Hill's means for a dense polycrystal at 0 K. They say how a perfect crystal gives at first, and nothing of when it yields or breaks. Our DFT code, VASP or ABINIT gives the forces and stresses, and our own scripts fit the constants to them. Outside our DFT code they also relax the atoms, and they correct VASP's stress for its cutoff."}, "notes": ["Our DFT code strained the relaxed crystal, in RPBE."], "values": {"bulk_modulus_in_GPa": 134, "shear_modulus_in_GPa": 145, "Young's_modulus_in_GPa": 320}, "structure": {"origin_choice": 2, "cell": {"a": 3.374, "c": 7.059}, "sites": [["Be", "2a", 0.75, 0.25, 0], ["Be", "2c", 0.25, 0.25, 0.4813], ["Be", "4f", 0.75, 0.25, 0.3044], ["B", "2c", 0.25, 0.25, 0.1689]], "relaxed_in": "RPBE", "starting_structure": "a measured one from the Crystallography Open Database"}, "notes_on_the_results": {"notes": ["Elastic constants in GPa (atoms relaxed under strains of about 2%, x along a and y in the plane of a and b): C₁₁ = 357, C₁₂ = −11.3, C₁₃ = 53.5, C₃₃ = 298, C₄₄ = 166, C₆₆ = 106.", "A polycrystal, by Hill's mean: bulk modulus 134 GPa, shear modulus 145 GPa, Young's modulus 320 GPa, Poisson's ratio 0.10."]}, "run_times": {"this_calculation": ["Our DFT code, RPBE relaxation in a fixed cell for the elastic constants, 4 runs (10 atoms, 4,000 k-points): from 8 s to 47 s (both of those: 4 steps) on 16 vCPUs, summing to 1.8 min."]}}